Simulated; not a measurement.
{"material": "Pm-3m ErMg(110) on P6/mmm AlB₂(0001)", "family": "joints between two conductors", "design": {"substrate": "AlB2", "film": "ErMg", "fit": 1}, "method": "One abrupt interface between two stoichiometric slabs in vacuum, at 0 K, with the film strained to the substrate. Indices are on the axes of each space group's standard setting. Each crystal was relaxed beforehand in r²SCAN+rVV10 in VASP. The learned potential PET-MAD ranked its faces and endings, and with D3 chose the arrangement, and but for magnetic metals and some other magnets set the film's thinning and inner displacements and each slab's far face, which DFT holds as they are. r²SCAN+rVV10 in our DFT code (PAW, 480 eV, dipole correction) relaxed up to 6 Å on each side of the interface, and the same atoms of each slab alone, for up to three pairs of endings. The values are those of the pair with the highest work of separation less the cost of its two cuts, which is the potential's less what the bare slabs gain in DFT.", "check_against_measurements": {"summary": "The works were compared with published values for 30 pairs. The 6 pairs of solid elements, whose values rest on estimated surface energies, were 0.27 J/m² off (root mean square), but the 24 of a metal on a carbide, nitride or boride, mostly measured as liquid drops and then raised by 28% (the median by which the solid metals' calculated surface energies exceed their liquids' measured surface tensions), were 1.3 J/m² too high on average, and their differences hardly beat predicting none (1.15 against 1.26 J/m²). The work functions of 41 faces, nearly all of elements, were 0.31 eV off, and 0.11 eV too low on average. Works between other compounds, and the distance, are unchecked. About a fifth of the library was added after this comparison: most of its magnets, ordered alloys and semimetals, every crystal of over 24 atoms, and those with Pr, Nd or a noble gas.", "properties": {"work of separation": {"bar": "missed, with an error in a change of 1.18 J/m², against a bar of 0.45 and 1.44 for predicting no change", "least_change_taken_as_resolved": "1.45 J/m²"}, "contact potential": {"bar": "missed, with an error in a change of 0.41 eV, against a bar of 0.30 and 0.82 for predicting no change", "least_change_taken_as_resolved": "0.45 eV"}}}, "known_limit": "Where our DFT code holds a lanthanide's 4f shell in the core, it uses pslibrary's PAW files with an added f projector. That projector was set by agreement with VASP, so a repeat in VASP isn't wholly independent.", "warnings": ["The 4f electrons of Er are held in the core, as for a trivalent atom, by pslibrary's PAW files with an added f projector that was set by agreement with VASP.", "Nothing tests how far the two crystals would react in time, or whether this interface could be grown. Other faces, endings or oxygen contents can give very different values."], "substrate": {"formula": "AlB2", "space_group": "P6/mmm", "lattice_lengths_A": [2.988, 2.988, 3.265], "face": "(0001)", "cells_in_the_ending": 1, "outer_planes_before_relaxing": "B₂, Al at 1.6 Å", "on_the_relaxed_bare_face": "each element's outermost atom lies at a depth of 0.0 Å for B and 1.5 Å for Al", "bare_work_function_eV": 6.08}, "film": {"formula": "ErMg", "space_group": "Pm-3m", "lattice_lengths_A": [3.749, 3.749, 3.749], "face": "(110)", "cells_in_the_ending": 1, "outer_planes_before_relaxing": "ErMg, ErMg at 2.7 Å", "on_the_relaxed_bare_face": "each element's outermost atom lies at a depth of 0.0 Å for Mg and 0.4 Å for Er", "note": "The lattice lengths are the unstrained crystal's, and the bare levels the strained film's.", "bare_work_function_eV": 3.87}, "fit": "4 cells of ErMg(110) on 10 of AlB₂(0001), with [1-10] along [1-100], in 77.3 Å² and 160 atoms; the film is strained by −0.4% and −2.4% in the plane and +0.3% along its normal", "values": {"work_of_separation_J_per_m2": 4.08, "shortest_distance_across_A": 2.38, "contact_potential_eV": -2.21}, "standard_errors": {}, "definitions": {"work_of_separation_J_per_m2": "The energy to part the interface into two relaxed slabs, with the film still strained.", "shortest_distance_across_A": "The shortest distance between an atom of the substrate and one of the film.", "contact_potential_eV": "The film's work function less the substrate's, on the bare faces that join."}, "search": ["the learned potential PET-MAD, with D3's dispersion, relaxed 32 placings of 2 pairs of endings, and has a work of separation of 4.16 J/m² for this one", "AlB₂ ends, before relaxing and in one cell of its face, in B₂, Al at 1.6 Å", "ErMg ends, before relaxing and in one cell of its face, in ErMg, ErMg at 2.7 Å", "the potential has no spin, and was given Y in place of Er"], "other_endings": ["in the same DFT with AlB₂ ending in Al, B₂ at 1.6 Å, which ranks 1.54 J/m² behind: contact potential −0.73 eV and work of separation 2.53 J/m², with a bare work function of 4.60 eV for AlB₂ and Mg–Al nearest across (its joined cell's furthest atom, of Al, moved 0.34 Å)"], "bonding": "shortest distance across 2.38 Å (Mg–B, the film's atom first); contacts within 1.17 times their covalent radii and 0.7 Å of both atoms' shortest: Mg–B 20.7 per nm² at 2.38–2.53 Å, Er–B 31.0 per nm² at 2.48–3.00 Å", "structure": {"cell_A": [[0.0, 5.176, 0.0], [-14.942, 0.0, 0.0], [0.0, 0.0, 38.4]], "symbols": "Al B B Al B B Al B B Al B B Al B B Al B B Al B B Al B B Al B B Al B B Al B B Al B B Al B B Al B B Al B B Al B B Al B B Al B B Al B B Al B B Al B B Al B B Al B B Al B B Al B B Al B B Al B B Al B B Al B B Al B B Al B B Al B B Al B B Al B B Al B B Al B B Al B B Al B B Al B B Al B B Er Mg Er Mg Er Mg Er Mg Er Mg Er Mg Er Mg Er Mg Er Mg Er Mg Er Mg Er Mg Er Mg Er Mg Er Mg Er Mg Er Mg Er Mg Er Mg Er Mg", "substrate_atoms": 120, "positions_from_the_learned_potential_A": [[-11.95, 0.01, 7.04], [-11.95, 1.73, 8.83], [-10.45, 0.87, 8.82], [-11.95, 0.0, 10.41], [-11.95, 1.73, 12.04], [-10.46, 0.86, 12.04], [-11.95, 5.18, 13.67], [-11.95, 1.72, 15.32], [-10.46, 0.86, 15.3], [-11.96, 5.17, 17.01], [-11.91, 1.71, 18.58], [-10.39, 0.85, 18.57], [-13.44, 2.6, 7.04], [-13.44, 4.32, 8.83], [-11.95, 3.45, 8.82], [-13.45, 2.59, 10.41], [-13.45, 4.31, 12.04], [-11.95, 3.45, 12.04], [-13.45, 2.59, 13.67], [-13.44, 4.31, 15.32], [-11.95, 3.44, 15.32], [-13.45, 2.58, 17.03], [-13.45, 4.3, 18.62], [-11.91, 3.45, 18.58], [-8.96, 0.01, 7.04], [-8.96, 1.73, 8.83], [-7.46, 0.87, 8.82], [-8.97, 0.0, 10.41], [-8.96, 1.73, 12.04], [-7.47, 0.86, 12.04], [-8.96, -0.0, 13.67], [-8.96, 1.72, 15.27], [-7.47, 0.86, 15.23], [-8.99, 5.17, 16.92], [-8.89, 1.71, 18.46], [-7.44, 0.85, 18.32], [-10.45, 2.6, 7.04], [-10.45, 4.32, 8.83], [-8.96, 3.45, 8.82], [-10.46, 2.59, 10.41], [-10.46, 4.31, 12.04], [-8.96, 3.45, 12.04], [-10.46, 2.59, 13.67], [-10.46, 4.31, 15.3], [-8.96, 3.44, 15.27], [-10.46, 2.58, 17.0], [-10.39, 4.3, 18.57], [-8.89, 3.44, 18.46], [-5.97, 0.01, 7.04], [-5.97, 1.73, 8.83], [-4.48, 0.87, 8.82], [-5.98, 0.0, 10.41], [-5.98, 1.73, 12.04], [-4.48, 0.86, 12.04], [-5.98, 5.18, 13.67], [-5.97, 1.72, 15.24], [-4.48, 0.86, 15.23], [-5.98, 5.17, 16.85], [-5.98, 1.71, 18.37], [-4.52, 0.85, 18.33], [-7.47, 2.6, 7.04], [-7.47, 4.32, 8.83], [-5.97, 3.45, 8.82], [-7.47, 2.59, 10.41], [-7.47, 4.31, 12.04], [-5.98, 3.45, 12.04], [-7.47, 2.59, 13.67], [-7.47, 4.31, 15.23], [-5.97, 3.45, 15.24], [-7.48, 2.58, 16.89], [-7.44, 4.31, 18.32], [-5.98, 3.44, 18.37], [-2.98, 0.01, 7.04], [-2.98, 1.73, 8.83], [-1.49, 0.87, 8.82], [-2.99, 0.0, 10.41], [-2.99, 1.73, 12.04], [-1.49, 0.86, 12.04], [-2.99, 5.18, 13.67], [-2.98, 1.72, 15.27], [-1.49, 0.86, 15.3], [-2.97, 5.17, 16.92], [-3.06, 1.71, 18.47], [-1.56, 0.85, 18.57], [-4.48, 2.6, 7.04], [-4.48, 4.32, 8.83], [-2.98, 3.45, 8.82], [-4.48, 2.59, 10.41], [-4.48, 4.31, 12.04], [-2.99, 3.45, 12.04], [-4.48, 2.59, 13.67], [-4.48, 4.31, 15.23], [-2.98, 3.44, 15.27], [-4.48, 2.58, 16.9], [-4.52, 4.31, 18.33], [-3.06, 3.44, 18.46], [-14.94, 0.01, 7.04], [-14.94, 1.73, 8.83], [-13.44, 0.87, 8.82], [-0.0, 0.0, 10.41], [-0.0, 1.73, 12.04], [-13.45, 0.86, 12.04], [0.0, 0.0, 13.67], [-14.94, 1.72, 15.32], [-13.44, 0.86, 15.32], [-0.0, 5.17, 17.01], [-0.04, 1.71, 18.58], [-13.45, 0.85, 18.62], [-1.49, 2.6, 7.04], [-1.49, 4.32, 8.83], [-14.93, 3.45, 8.82], [-1.5, 2.59, 10.41], [-1.49, 4.31, 12.04], [-0.0, 3.45, 12.04], [-1.49, 2.59, 13.67], [-1.49, 4.31, 15.3], [-14.93, 3.44, 15.32], [-1.5, 2.58, 16.99], [-1.56, 4.3, 18.57], [-0.04, 3.45, 18.58], [-4.1, 5.16, 31.23], [-5.97, 2.58, 31.36], [-4.11, 2.58, 28.67], [-5.97, 5.17, 28.6], [-4.1, 5.18, 25.94], [-5.97, 2.59, 25.94], [-4.04, 2.58, 23.25], [-5.97, 5.17, 23.0], [-3.64, 5.16, 20.49], [-5.96, 2.58, 20.58], [-7.84, 5.16, 31.23], [-9.71, 2.58, 31.36], [-7.85, 2.58, 28.67], [-9.71, 5.17, 28.6], [-7.84, 5.18, 25.94], [-9.71, 2.59, 25.94], [-7.9, 2.58, 23.24], [-9.8, 5.17, 23.33], [-8.31, 5.16, 20.49], [-10.11, 2.58, 20.34], [-11.58, 5.16, 31.23], [-13.44, 2.58, 31.36], [-11.58, 2.58, 28.67], [-13.44, 5.17, 28.6], [-11.58, 5.18, 25.94], [-13.44, 2.59, 25.94], [-11.62, 2.58, 23.27], [-13.44, 5.17, 23.4], [-11.79, 5.16, 20.6], [-13.44, 2.58, 20.38], [-0.37, 5.16, 31.23], [-2.24, 2.58, 31.36], [-0.37, 2.58, 28.67], [-2.24, 5.17, 28.6], [-0.37, 5.18, 25.94], [-2.24, 2.59, 25.94], [-0.33, 2.58, 23.27], [-2.14, 5.17, 23.33], [-0.16, 5.16, 20.6], [-1.83, 2.58, 20.34]], "relaxed_positions_A": [[-11.95, 0.01, 7.04], [-11.95, 1.73, 8.83], [-10.45, 0.87, 8.82], [-11.95, 0.0, 10.41], [-11.95, 1.73, 12.04], [-10.46, 0.86, 12.04], [-11.95, 5.18, 13.67], [-11.95, 1.72, 15.34], [-10.46, 0.86, 15.29], [-11.96, 5.17, 17.05], [-11.92, 1.71, 18.58], [-10.4, 0.86, 18.56], [-13.44, 2.6, 7.04], [-13.44, 4.32, 8.83], [-11.95, 3.45, 8.82], [-13.45, 2.59, 10.41], [-13.45, 4.31, 12.04], [-11.95, 3.45, 12.04], [-13.45, 2.59, 13.67], [-13.45, 4.31, 15.32], [-11.95, 3.45, 15.34], [-13.45, 2.58, 17.06], [-13.45, 4.3, 18.63], [-11.92, 3.45, 18.59], [-8.96, 0.01, 7.04], [-8.96, 1.73, 8.83], [-7.46, 0.87, 8.82], [-8.97, 0.0, 10.41], [-8.96, 1.73, 12.04], [-7.47, 0.86, 12.04], [-8.96, 0.0, 13.67], [-8.97, 1.72, 15.27], [-7.47, 0.86, 15.23], [-8.99, 5.17, 16.95], [-8.9, 1.72, 18.45], [-7.44, 0.85, 18.32], [-10.45, 2.6, 7.04], [-10.45, 4.32, 8.83], [-8.96, 3.45, 8.82], [-10.46, 2.59, 10.41], [-10.46, 4.31, 12.04], [-8.96, 3.45, 12.04], [-10.46, 2.59, 13.67], [-10.46, 4.31, 15.29], [-8.97, 3.45, 15.27], [-10.47, 2.58, 17.02], [-10.4, 4.3, 18.56], [-8.9, 3.45, 18.45], [-5.97, 0.01, 7.04], [-5.97, 1.73, 8.83], [-4.48, 0.87, 8.82], [-5.98, 0.0, 10.41], [-5.98, 1.73, 12.04], [-4.48, 0.86, 12.04], [-5.98, 5.18, 13.67], [-5.98, 1.72, 15.24], [-4.48, 0.86, 15.24], [-5.98, 5.17, 16.89], [-5.98, 1.72, 18.36], [-4.51, 0.85, 18.33], [-7.47, 2.6, 7.04], [-7.47, 4.32, 8.83], [-5.97, 3.45, 8.82], [-7.47, 2.59, 10.41], [-7.47, 4.31, 12.04], [-5.98, 3.45, 12.04], [-7.47, 2.59, 13.67], [-7.47, 4.31, 15.23], [-5.98, 3.45, 15.24], [-7.48, 2.58, 16.92], [-7.44, 4.31, 18.32], [-5.98, 3.44, 18.36], [-2.98, 0.01, 7.04], [-2.98, 1.73, 8.83], [-1.49, 0.87, 8.82], [-2.99, 0.0, 10.41], [-2.99, 1.73, 12.04], [-1.49, 0.86, 12.04], [-2.99, 5.18, 13.67], [-2.98, 1.72, 15.28], [-1.49, 0.86, 15.29], [-2.97, 5.17, 16.95], [-3.05, 1.72, 18.45], [-1.55, 0.86, 18.56], [-4.48, 2.6, 7.04], [-4.48, 4.32, 8.83], [-2.98, 3.45, 8.82], [-4.48, 2.59, 10.41], [-4.48, 4.31, 12.04], [-2.99, 3.45, 12.04], [-4.48, 2.59, 13.67], [-4.48, 4.31, 15.23], [-2.98, 3.45, 15.28], [-4.47, 2.58, 16.93], [-4.51, 4.31, 18.33], [-3.05, 3.45, 18.45], [-14.94, 0.01, 7.04], [-14.94, 1.73, 8.83], [-13.44, 0.87, 8.82], [-0.0, 0.0, 10.41], [0.0, 1.73, 12.04], [-13.45, 0.86, 12.04], [0.0, 0.0, 13.67], [-14.94, 1.72, 15.34], [-13.45, 0.86, 15.32], [0.01, 5.17, 17.05], [-0.03, 1.71, 18.59], [-13.45, 0.86, 18.63], [-1.49, 2.6, 7.04], [-1.49, 4.32, 8.83], [-14.93, 3.45, 8.82], [-1.5, 2.59, 10.41], [-1.49, 4.31, 12.04], [0.0, 3.45, 12.04], [-1.49, 2.59, 13.67], [-1.49, 4.31, 15.29], [-14.94, 3.45, 15.34], [-1.48, 2.58, 17.02], [-1.55, 4.3, 18.56], [-0.03, 3.45, 18.59], [-4.11, 5.16, 31.13], [-5.97, 2.57, 31.25], [-4.11, 2.58, 28.56], [-5.97, 5.17, 28.49], [-4.11, 5.17, 25.83], [-5.97, 2.58, 25.83], [-4.01, 2.58, 23.18], [-5.97, 5.17, 23.0], [-3.67, 5.17, 20.5], [-5.97, 2.58, 20.58], [-7.84, 5.16, 31.13], [-9.71, 2.57, 31.25], [-7.85, 2.58, 28.56], [-9.71, 5.17, 28.49], [-7.84, 5.17, 25.83], [-9.71, 2.58, 25.83], [-7.94, 2.58, 23.18], [-9.81, 5.17, 23.24], [-8.28, 5.17, 20.5], [-10.08, 2.58, 20.38], [-11.58, 5.16, 31.13], [-13.45, 2.57, 31.25], [-11.58, 2.58, 28.56], [-13.44, 5.17, 28.49], [-11.58, 5.17, 25.83], [-13.44, 2.58, 25.83], [-11.63, 2.58, 23.19], [-13.44, 5.17, 23.32], [-11.78, 5.17, 20.61], [-13.44, 2.58, 20.4], [-0.37, 5.16, 31.13], [-2.24, 2.57, 31.25], [-0.38, 2.58, 28.56], [-2.24, 5.17, 28.49], [-0.37, 5.17, 25.83], [-2.24, 2.58, 25.83], [-0.32, 2.58, 23.19], [-2.14, 5.17, 23.24], [-0.17, 5.17, 20.61], [-1.87, 2.58, 20.38]], "largest_force_eV_per_A": 0.02}, "run_times": ["structure search with the learned potential PET-MAD and D3 (160 atoms): 433 s on 16 vCPUs (AMD EPYC).", "r²SCAN+rVV10 relaxation of a slab in our DFT code, 5 runs (40 to 160 atoms): 67 to 352 s each on 16 vCPUs (AMD EPYC, Intel Xeon).", "r²SCAN+rVV10 single point of a slab in our DFT code, 5 runs (40 to 160 atoms): 33 to 173 s each on 16 vCPUs (AMD EPYC, Intel Xeon)."]}